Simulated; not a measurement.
{"formula": "Sc3IrAu2", "space_group": "P4/mmm", "property": "Mössbauer parameters", "of": {"nucleus": "197Au"}, "method": {"name": "r²SCAN", "program": "dft", "known_error": "Those of linear gold(I) were 11 to 38% too small, and those of square-planar gold(III) up to 1.9 mm/s off, most of all where the measured one is near zero."}, "notes": ["Spin–orbit coupling is left out, which can move the gradients at and beside Ir and Au. In our tests it moved some heavy elements' by next to nothing, and Bi's in Bi₂Se₃ by over half.", "The line was fitted to shifts from −1.47 to +2.45 mm/s, so one outside that range may be further off."], "values": {"sites": {"Au": {"isomer_shift_mm_per_s": null, "quadrupole_splitting_mm_per_s": -0.1, "Vzz_1e21_V_per_m2": -0.93, "asymmetry": 0, "Vzz_axis": "along c"}}}, "structure": {"cell": {"a": 3.281, "c": 10.257}, "sites": [["Sc", "1a", 0, 0, 0], ["Sc", "2g", 0, 0, 0.3453], ["Ir", "1d", 0.5, 0.5, 0.5], ["Au", "2h", 0.5, 0.5, 0.1736]], "relaxed_in": "r²SCAN", "starting_structure": "a calculated one from the Alexandria database"}, "ground_state": {"method": "r²SCAN", "program": "dft", "energy_above_hull_meV_per_atom": 15, "magnetic_order": "none", "kind_of_order_is_decided_in_this_method": false}, "notes_on_the_results": {"notes": ["The parameters are for atoms at rest. Velocities are for the γ ray of 77.3 keV. The splitting has the sign of eQVzz, for the ground level's tabulated quadrupole moment Q of +547 mb (Stone, IAEA, INDC(NDS)-0833, 2021).", "At Au the isomer shift comes out as +5.69 mm/s.", "At Au, a coarser mesh of k-points changes the quadrupole splitting by 0.01 mm/s.", "By Löwdin's projections in the DFT code, Au's d orbitals hold 9.60 electrons, and dxy + dx²−y² − (dxz + dyz)/2 − dz² is +0.01, with z along the axis of Vzz. These counts move charge from anions to cations, so they compare only between sites with like neighbours, and to about 0.03 electron. A positive imbalance makes Vzz more positive, but uneven p orbitals, which aren't counted, often outweigh it.", "The isomer shift is against a source in Pt, from the density at the nucleus by a straight line that is fitted to the measured shifts of 12 sites. It misses those by nearly a fifth of their range, so the shift isn't given as a value."]}, "run_times": {"this_property": ["r²SCAN single point with electric field gradients (6 atoms, 3,528 k-points): 31 s on 4 vCPUs (Intel Xeon).", "r²SCAN single point with electric field gradients on a coarser k-mesh as a check (6 atoms, 1,800 k-points): 14 s on 4 vCPUs (AMD EPYC).", "r²SCAN single point (6 atoms, 968 k-points): 18 s on 4 vCPUs (AMD EPYC).", "Together these used 4.2 vCPU-minutes."]}}